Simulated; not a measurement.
{"molecule": "Mo(OMe)3", "what": "The cross section and rate for the ionisation of trimethoxomolybdenum by electrons, with its polarisability, in the gas", "formula": "C3H9MoO3", "ligands": {"OMe": "methoxo"}, "about": "Each species is calculated as one molecule in vacuum, in its lowest form found. Molecules are chosen to fill series, and some have never been made.", "series": ["The ions of M(OMe)3, in the gas", "The ions of MoX3, in the gas", "The ions of MoCp₃₋ₙ(OMe)ₙ, in the gas", "The ions of MoCl₃₋ₙ(OMe)ₙ, in the gas", "The ions of Mo(OMe)ₙ, in the gas"], "method": {"structure": "The lowest form found of the neutral, a quartet, from starts that the learned potential OrbMol-v2 proposed. It was relaxed in ωB97X-D3(BJ), in PySCF.", "cross_section": "The binary-encounter-Bethe (BEB) model of Kim and Rudd (Phys. Rev. A 50, 3954), a formula with no fitted constant, on the binding and kinetic energies of Hartree–Fock orbitals from PySCF 2.15.1. Those are in def2-TZVP. The level with the largest share (92%) of the orbital that ωB97X-D3(BJ)'s ion lacks is moved to ωB97M-V's vertical ionisation energy, as is any that lies above that, and the others keep Hartree–Fock's energies, which are often too deep. The rates depend strongly on those levels, so they're rougher than the peak. It's the total over all the ions that a collision gives, but leaves out excitation followed by autoionisation. Orbitals of like energies are listed together. Atoms beyond Ne have that basis uncontracted, and SBKJC core potentials, after Huo and Kim (Chem. Phys. Lett. 319, 576). Ionisation from those cores is left out.", "on_G₀W₀'s_levels": "The same sum, on ωB97X-D3(BJ)'s orbitals in that basis, with their binding energies from PySCF's G₀W₀ (density-fitted, by analytic continuation), and with no level moved. Each estimates a band of the photoelectron spectrum, without spin–orbit coupling, though beyond about 20 eV a real band often breaks up into satellites. Levels that DFT puts deeper than 40 eV only keep DFT's energies, and are marked so. A level's make-up is Löwdin's, in the free atoms' orbitals. Each spin has levels of its own, which only roughly stand for the ion's multiplets.", "dipole_and_polarisability": "ωB97M-V without its VV10 term, in PySCF, with all electrons in x2c-TZVPPall and diffuse functions. The polarisability is the electronic part alone, from the dipole in small static fields."}, "checks_against_measurements": ["On 1 measured peak cross section of a transition metal's compound, BEB on Hartree–Fock's levels is off by 0.30 Å² (2.0%), but that is too few to judge. BEB on G₀W₀'s levels is off by 9.7%.", "The rates, and the cross sections away from the peak, aren't checked.", "On 23 measured first photoelectron bands of transition metals' compounds (mostly closed shells), G₀W₀ is off by a mean of 0.25 eV (2.6%) and at most 0.7 eV, which passes the limit of 5% that was set beforehand. Their deeper levels aren't checked.", "On 16 measured polarisabilities (of hydrides, halides, three metallocenes and OsO4), ωB97M-V is off by a mean of 0.31 Å³ (3.6%), which passes the limit of 6% that was set beforehand, as do its trends. It had no case like this one, so this counts as unchecked."], "vertical_ionisation_energy_eV": {"ωB97M-V": 7.74, "PBE0-D3(BJ)": 7.67, "r²SCAN-D4": 7.42, "B2GP-PLYP-D3(BJ)": 7.49, "CCSD(T)": 7.61}, "Hartree–Fock_orbitals_[binding_eV,kinetic_eV,electrons]": [[9.8, 45.7, 1], [10.3, 64.5, 2, "moved to the ionisation energy"], [11.4, 54.6, 1], [11.8, 53.5, 3], [12.2, 51.1, 3], [12.8, 48.7, 3], [13.2, 45.5, 2], [16.2, 46.2, 3], [16.5, 41.3, 3], [16.6, 33.6, 4], [17.1, 41.1, 7], [17.3, 42.4, 1], [24.6, 43.0, 6], [35.5, 71.2, 6], [47.1, 51.6, 1], [49.6, 49.9, 2], [53.6, 49.8, 2], [54.8, 49.5, 1], [80.6, 33.2, 1], [84.7, 32.7, 1], [306.8, 436.1, 6], [558.8, 794.4, 6]], "BEB_cross_section_Å²": {"8 eV": 0.0369, "10 eV": 0.349, "12 eV": 0.78, "15 eV": 2.25, "20 eV": 5.52, "30 eV": 11.0, "50 eV": 15.9, "70 eV": 17.4, "100 eV": 17.4, "200 eV": 14.5, "500 eV": 8.81, "1000 eV": 5.42}, "its_peak": {"eV": 84, "Å²": 17.6}, "BEB_rate_coefficient_for_Maxwellian_electrons_m³_per_s": {"kT = 2 eV": {"value": 5.2e-16, "with_the_methods'_highest_and_lowest_ionisation_energies": [5.2e-16, 6e-16]}, "kT = 3 eV": {"value": 3.5e-15, "with_the_methods'_highest_and_lowest_ionisation_energies": [3.5e-15, 3.8e-15]}, "kT = 5 eV": {"value": 2.1e-14, "with_the_methods'_highest_and_lowest_ionisation_energies": [2.1e-14, 2.2e-14]}, "kT = 10 eV": {"value": 1.1e-13, "with_the_methods'_highest_and_lowest_ionisation_energies": [1.1e-13, 1.1e-13]}}, "on_G₀W₀'s_levels": {"G₀W₀_levels_[binding_eV,kinetic_eV,electrons,make-up]": [[7.8, 63.6, 2, "71% Mo 4d, 22% O 2p"], [8.1, 43.9, 1, "64% Mo 4d"], [10.2, 58.2, 2, "78% O 2p"], [10.4, 55.8, 2, "71% O 2p"], [10.7, 54.2, 3, "64% O 2p"], [11.4, 51.4, 3, "55% O 2p"], [11.8, 48.3, 2, "42% O 2p, 20% Mo 4d"], [15.0, 45.1, 3, "42% O 2p, 33% C 2p"], [15.1, 41.7, 3, "38% C 2p, 37% O 2p"], [15.4, 33.2, 6, "48% C 2p, 24% H 1s"], [15.7, 43.3, 6, "40% O 2p, 33% C 2p"], [21.9, 45.1, 6, "36% C 2s, 32% H 1s"], [30.1, 71.4, 6, "65% O 2s"], [43.3, 51.0, 1, "100% Mo 4p", "DFT's"], [44.9, 49.7, 2, "96% Mo 4p", "DFT's"], [46.6, 49.9, 3, "97% Mo 4p", "DFT's"], [71.6, 33.2, 1, "98% Mo 4s", "DFT's"], [73.5, 33.1, 1, "98% Mo 4s", "DFT's"], [280.8, 435.6, 6, "99% C 1s", "DFT's"], [522.6, 793.9, 6, "100% O 1s", "DFT's"]], "BEB_cross_section_Å²": {"8 eV": 0.027, "10 eV": 0.496, "12 eV": 1.47, "15 eV": 3.45, "20 eV": 7.77, "30 eV": 13.9, "50 eV": 19.2, "70 eV": 20.6, "100 eV": 20.4, "200 eV": 16.6, "500 eV": 10.0, "1000 eV": 6.12}, "its_peak": {"eV": 80, "Å²": 20.7}, "BEB_rate_coefficient_for_Maxwellian_electrons_m³_per_s": {"kT = 2 eV": 8e-16, "kT = 3 eV": 5.3e-15, "kT = 5 eV": 3e-14, "kT = 10 eV": 1.4e-13}, "agreement": "Its first level, at 7.80 eV, is within 1% of ωB97M-V's vertical ionisation energy without its spin–orbit shift. Its peak is 18% above that on Hartree–Fock's levels, and its rate at kT = 3 eV is 52% above theirs."}, "in_ωB97M-V": {"dipole_moment_D": 2.68, "mean_polarisability_Å³": 14.2}, "atoms_in_ωB97X-D3(BJ)_Å": "Mo 0.000 0.000 0.000; C -0.691 2.898 0.384; O 0.252 1.857 0.250; H -1.733 2.530 0.335; H -0.551 3.640 -0.421; H -0.553 3.409 1.353; C -1.290 -1.542 2.234; O -0.153 -1.142 1.499; H -2.226 -1.119 1.823; H -1.196 -1.212 3.283; H -1.377 -2.642 2.223; C -1.252 -0.926 -2.570; O -0.126 -0.714 -1.746; H -1.334 -1.996 -2.827; H -1.147 -0.352 -3.507; H -2.195 -0.617 -2.081", "run_times": ["ωB97X-D3(BJ) relaxations of a neutral species, with its vibrations, and its single points in four functionals and with spin–orbit coupling, and its ions at that structure, its Hartree–Fock orbitals and its dipole in small fields, in PySCF (16 atoms): 1,925 s on 8 vCPUs (AMD EPYC).", "ωB97X-D3(BJ) single points of a neutral and its cation, with the neutral's Hartree–Fock orbitals and G0W0 levels, in PySCF (16 atoms): 152 s on 8 vCPUs (Intel Xeon)."]}